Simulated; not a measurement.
{"formula": "C6H4BCl3N2Se", "space_group": "C2/m", "property": "relaxed structure and formation energy", "method": {"name": "r²SCAN+rVV10", "program": "dft", "known_error": "On molecular and organic crystals with hydrogen in our tests, none with a Hubbard U, it put 14 formation energies 0.1 eV per atom below their measured enthalpies, and made volumes 5% too small, on average. Its competing phases and elements may have used any of our builds. Put on one zero, their energies agreed within 0.13 meV per atom in nine of ten, but about one magnetic run in fifty ended in another state."}, "notes": ["The hull is built from a list of measured and predicted phases of these elements, in the same method. Most of those were relaxed by a learned potential and then loosely by DFT, which in a few left the potential's cell as it was.", "The formation energy leaves out zero-point energy, which matters with so much hydrogen.", "The cohesive energy is relative to free atoms, and not to free molecules.", "An organic compound can lie far above the hull and still keep, since its bonds change only over high barriers.", "The groups are judged by their atoms' distances, and leave out bonds to metals.", "A label such as C1 counts that element's sites, in the structure's order.", "Our list of phases has no other structure of this formula, so none was compared."], "caution": "Some of these results are doubtful; see the notes after them.", "structure": {"cell": {"a": 15.213, "b": 7.127, "c": 9.992, "beta": 118.51}, "sites": [["C", "4i", 0.129, 0, 0.4302], ["C", "4i", 0.1479, 0, 0.3044], ["C", "4i", 0.2087, 0, 0.5738], ["C", "4i", 0.2498, 0, 0.3311], ["C", "4i", 0.3086, 0, 0.5985], ["C", "4i", 0.3304, 0, 0.4803], ["H", "4i", 0.0529, 0, 0.411], ["H", "4i", 0.1951, 0, 0.6707], ["H", "4i", 0.3698, 0, 0.7143], ["H", "4i", 0.4068, 0, 0.5007], ["B", "4i", 0.351, 0, 0.1831], ["N", "4i", 0.0769, 0, 0.1585], ["N", "4i", 0.2556, 0, 0.201], ["Se", "4i", 0.1306, 0, 0.0366], ["Cl", "4i", 0.3098, 0, 0.9751], ["Cl", "8j", 0.0741, 0.2878, 0.7262]], "relaxed_in": "r²SCAN+rVV10", "before_relaxation": {"source": "a measured one from the Crystallography Open Database", "space_group": "C2/m", "cell": {"a": 15.302, "b": 7.259, "c": 10.037, "beta": 118.33}, "sites": [["C", "4i", 0.1289, 0, 0.4297], ["C", "4i", 0.1483, 0, 0.3047], ["C", "4i", 0.2074, 0, 0.5727], ["C", "4i", 0.2497, 0, 0.3306], ["C", "4i", 0.308, 0, 0.5973], ["C", "4i", 0.3301, 0, 0.4807], ["H", "4i", 0.064, 0, 0.4146], ["H", "4i", 0.1956, 0, 0.6555], ["H", "4i", 0.3597, 0, 0.6961], ["H", "4i", 0.3956, 0, 0.4987], ["B", "4i", 0.3518, 0, 0.183], ["N", "4i", 0.0777, 0, 0.1591], ["N", "4i", 0.2558, 0, 0.2013], ["Se", "4i", 0.1322, 0, 0.0384], ["Cl", "4i", 0.3104, 0, 0.9766], ["Cl", "8j", 0.0749, 0.2916, 0.7273]]}}, "values": {"formation_energy_eV_per_atom": -0.231, "energy_above_hull_meV_per_atom": 269, "cohesive_energy_eV_per_atom": 4.83, "band_gap_eV": 1.72, "gap_is_direct": false, "least_direct_gap_eV": 1.76, "density_g_per_cm3": 2.09, "volume_Å3_per_atom": 14.0, "magnetic_order": "none", "covalent_groups_of_non_metals_per_formula_unit": {"C6H4BCl3N2Se": 1}, "dimensions_of_bonding": 0, "is_polar": false, "nearest_neighbours_Å": {"C–H": 1.08, "C–N": 1.34, "B–N": 1.54, "N–Se": 1.76, "B–Cl": 1.85}, "neighbours": {"C1, C3, C5 and C6": "1 H at 1.08 to 1.09 Å and 2 C at 1.37 to 1.42 Å (C–C–C 118 to 122°)", "C2 and C4": "1 N at 1.34 Å and 2 C at 1.41 to 1.44 Å", "H1, H2, H3 and H4": "1 C at 1.08 to 1.09 Å", "B": "1 N at 1.54 Å and 3 Cl (2 at 1.85 and 1 at 1.86 Å)", "N1": "1 C at 1.34 Å and 1 Se at 1.76 Å (C–N–Se 111°)", "N2": "1 C at 1.34 Å, 1 B at 1.54 Å (C–N–B 128°) and 1 Se at 1.83 Å", "Se": "2 N at 1.76 and 1.83 Å (90° apart)", "Cl1 and Cl2": "1 B at 1.85 to 1.86 Å"}, "lowest_mixture_of_other_formulas": [{"formula": "BNH3Cl3", "space_group": "Pbca", "share_of_atoms": 0.418, "formation_energy_eV_per_atom": -0.949, "structure_is_by_analogy": true}, {"formula": "C", "share_of_atoms": 0.353}, {"formula": "NH4Cl", "space_group": "P-43m", "share_of_atoms": 0.118, "formation_energy_eV_per_atom": -0.706, "structure_is_from": "the Materials Project"}, {"formula": "Se", "share_of_atoms": 0.059}, {"formula": "N2", "space_group": "P4_2/mnm", "share_of_atoms": 0.039, "formation_energy_eV_per_atom": -0.047, "structure_is_from": "the Materials Project"}, {"formula": "BN", "space_group": "P6_3/mmc", "share_of_atoms": 0.013, "formation_energy_eV_per_atom": -1.409, "structure_is_from": "the Materials Project"}], "energy_above_that_mixture_meV_per_atom": 269}, "measured": ["Measured at 296 K: a = 15.302 Å, b = 7.259 Å, c = 10.037 Å and β = 118.33° (Lee et al., New Journal of Chemistry, 2018; COD 7057461). The relaxed volume is 3.0% smaller. In the measured cell, the relaxed fractional coordinates put every atom but H within 0.03 Å of its measured place, and every H within 0.18 Å. A measured place of H is often rough, above all where it was found with X-rays, which hardly see H and put it too near the atom that it is bonded to.", "Measured: volume 14.43 Å³/atom (296 K, diffraction)."], "notes_on_the_results": {"notes": ["DFT reaches this structure both by itself and after a learned potential has taken the relaxation's first steps. No distortion of lower symmetry was looked for, except any that an order of spins or orbitals brings, so the crystal may be unstable against one.", "The strongest bonds, judged by their lengths, form separate C₆H₄BN₂SeCl₃ groups, and the shortest contact between those is H–Cl at 2.69 Å. Between atoms other than H it is N–Se at 2.81 Å.", "The formation energy is relative to graphite, H₂ molecules, α-rhombohedral B, N₂ molecules, trigonal Se and Cl₂ molecules.", "The relaxed crystal is itself among the listed phases, and the Materials Project or the COD lists a sample in its space group.", "No moments survive from a start with parallel spins.", "The band gap is indirect, from Γ to the zone-boundary point k = (0, 0, 0.5). The least direct gap lies at the zone-boundary point k = (0, 0, 0.5). Here k is in the reciprocal axes of the conventional cell.", "In our tests on crystals of molecules, so narrow a gap in r²SCAN+rVV10 was typically 25 to 40% narrower than HSE06's, which may itself be too narrow."]}, "run_times": {"relaxation_and_ground_state": ["The learned potential PET-MAD, first guess at the structure, which DFT may not use (34 atoms): 22 s on 4 vCPUs (Intel Xeon).", "r²SCAN+rVV10 single point, 2 runs (34 atoms, spin-polarised): 11 s (3×3×3 k-mesh) and 13 s (30 k-points) on 16 vCPUs (AMD EPYC).", "r²SCAN+rVV10 relaxation, 5 runs (34 atoms): from 9 s (30 k-points, 2 steps) to 24 s (3×3×3 k-mesh, 12 steps) on 16 vCPUs (AMD EPYC), summing to 78 s.", "r²SCAN+rVV10 single point with band energies, 3 runs (34 atoms, 30 k-points): from 11 s (bands at 17 k-points) to 13 s (bands at 67 k-points) on 16 vCPUs (AMD EPYC), summing to 36 s.", "Together these used 38 vCPU-minutes."]}}